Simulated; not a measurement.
{"formula": "Zr5Pd3", "space_group": "Pmmm", "property": "electric field gradients and quadrupole couplings", "method": {"name": "r²SCAN", "program": "our DFT code", "known_error": "In our tests on 74 crystals, none a known magnet or with a U, 83 quadrupole couplings lay typically 10% from the measured ones, but small ones can be far off, and in four salts with nearly degenerate d orbitals Fe's Mössbauer splittings were mostly 1.6 to 3 times too large."}, "notes": ["The gradients are for atoms at rest. Vzz is the tensor's principal value of largest size. A coupling is the size of eQVzz/h, for the isotope's tabulated quadrupole moment Q (Stone, IAEA, INDC(NDS)-0833, 2021). A site's number counts its element's sites in the structure's order.", "The gradients are those of the magnetic state, whose order, uneven filling of the orbitals or slight distortion can give a site a gradient or an asymmetry that the structure's symmetry forbids. Where it makes a site's atoms differ, the largest is given. An NQR line leaves out the hyperfine field of that order, which would split it."], "caution": "Some of these results are doubtful; see the notes after them.", "structure": {"cell": {"a": 3.287, "b": 6.562, "c": 14.621}, "sites": [["Zr", "2m", 0, 0.2324, 0], ["Zr", "2s", 0.5, 0, 0.3781], ["Zr", "2t", 0.5, 0.5, 0.3857], ["Zr", "4u", 0, 0.2571, 0.2388], ["Pd", "2n", 0, 0.2402, 0.5], ["Pd", "2s", 0.5, 0, 0.1335], ["Pd", "2t", 0.5, 0.5, 0.1074]], "relaxed_in": "r²SCAN", "starting_structure": "a calculated one from the Alexandria database"}, "values": {"sites": {"Zr1": {"Vzz_1e21_V_per_m2": -1.63, "asymmetry": 0.26, "isotope": "91Zr", "quadrupole_coupling_size_MHz": 6.94, "highest_NQR_line_MHz": 2.05}, "Zr2": {"Vzz_1e21_V_per_m2": 1.58, "asymmetry": 0.01, "isotope": "91Zr", "quadrupole_coupling_size_MHz": 6.74, "highest_NQR_line_MHz": 2.02}, "Zr3": {"Vzz_1e21_V_per_m2": 1.79, "asymmetry": 0.07, "isotope": "91Zr", "quadrupole_coupling_size_MHz": 7.63, "highest_NQR_line_MHz": 2.29}, "Zr4": {"Vzz_1e21_V_per_m2": 2.7, "asymmetry": 0.12, "isotope": "91Zr", "quadrupole_coupling_size_MHz": 11.5, "highest_NQR_line_MHz": 3.44}, "Pd1": {"Vzz_1e21_V_per_m2": -5.61, "asymmetry": 0.05, "Vzz_axis": "along c", "isotope": "105Pd", "quadrupole_coupling_size_MHz": 89.5, "highest_NQR_line_MHz": 26.8}, "Pd2": {"Vzz_1e21_V_per_m2": -6.96, "asymmetry": 0.2, "Vzz_axis": "along c", "isotope": "105Pd", "quadrupole_coupling_size_MHz": 111, "highest_NQR_line_MHz": 33.1}, "Pd3": {"Vzz_1e21_V_per_m2": -3.56, "asymmetry": 0.29, "Vzz_axis": "along c (towards a neighbouring Pd)", "isotope": "105Pd", "quadrupole_coupling_size_MHz": 56.8, "highest_NQR_line_MHz": 16.8}}}, "ground_state": {"method": "r²SCAN", "program": "our DFT code", "energy_above_hull_meV_per_atom": 33, "magnetic_order": "antiferromagnetic", "kind_of_order_is_decided_in_this_method": false}, "notes_on_the_results": {"notes": ["By Löwdin's projections, Pd1's d orbitals hold 9.26 electrons, and dxy + dx²−y² − (dxz + dyz)/2 − dz² is +0.02, with z along the axis of Vzz; Pd2's d orbitals hold 9.23 electrons, and dxy + dx²−y² − (dxz + dyz)/2 − dz² is +0.02, with z along the axis of Vzz; Pd3's d orbitals hold 9.26 electrons, and dxy + dx²−y² − (dxz + dyz)/2 − dz² is +0.01, with z along the axis of Vzz. These counts move charge from anions to cations, so they compare only between sites with like neighbours, and to about 0.03 electron. A positive imbalance makes Vzz more positive, but uneven p orbitals, which aren't counted, often outweigh it.", "The gradient at Pd1, Pd2 and Pd3 is what is left of large parts that cancel. In our repeats of gradients over 0.3 × 10²¹ V/m² that passed our other checks, our DFT code's and VASP's sizes differed by over a quarter at 3 of 36 sites of Pd and 12 of 55 of Pt.", "At Zr1, Zr2, Zr3 and Zr4, a coarser mesh of k-points may change the gradient by up to a quarter, or by 0.04 × 10²¹ V/m² where it is small.", "The remaining notes are on the crystal's structure and ground state.", "The crystal's relaxation began in space group P4/mmm with 8 atoms in the primitive cell, and didn't keep that symmetry.", "The magnetic order is undecided, since the lowest states are too close to rank with confidence. DFT often gives a metal weak moments that the real one lacks, so this one's may not be real.", "Against the structure on which the magnetic orders were first compared, the lowest one's relaxation shifts atoms by up to 0.25 Å."]}, "run_times": {"this_property": ["Our DFT code, r²SCAN single point with electric field gradients, 2 runs (32 atoms, spin-polarised): 91 s (156 k-points) and 1.8 min (108 k-points) on 16 vCPUs (AMD EPYC).", "Our DFT code, r²SCAN single point (32 atoms, 144 k-points, spin-polarised): 2.6 min on 16 vCPUs (AMD EPYC).", "Together these used 94 vCPU-minutes."]}}